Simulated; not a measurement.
{"material": "amorphous B₂O₃ on InGaP₂", "family": "amorphous insulators on silicon, germanium and other cubic channels", "design": {"channel": "InGaP2", "host": "B", "guest": null, "share": 0.2, "nitrogen": 0}, "what": "one periodic stack of amorphous B₂O₃ and InGaP₂(001), with two interfaces", "formula": "Ga24In24B66O111P40", "method": "A stack is periodic, with two abrupt interfaces on InGaP₂(001), and has no native oxide, interlayer, hydrogen or fixed charge. Both of the channel's faces end in Ga and In. The insulator has just enough extra anions to take the electrons of the faces' cut bonds. The channel is an unstrained, ordered cell of eight atoms, and not a random alloy. The insulator was melted and quenched between the faces by the learned potential PET-MAD, with every mass set to 25 u, under restraints that keep the channel whole, its back bonds free of anions, the anions apart and the film unpolarised. Then r²SCAN relaxed it for up to about eight steps at one k-point, with the channel's inner planes held, and lined up the two sides by the potentials at their atoms. The insulator's edges are medians over 6 cells of the glass alone, which PET-MAD quenched and r²SCAN relaxed. They are from PBE0 with 1/ε∞ of exact exchange, in one snapshot of PET-MAD's zero-point and 300 K vibrations. The channel's edges are HSE06's at r²SCAN's lattice, with the valence edge raised as spin–orbit coupling raises r²SCAN's. The code is our DFT code, but for the channel's lattice and spin–orbit shift and the glass's ε∞, which are VASP's.", "check_against_measurements": {"summary": "This method failed its check, against internal photoemission from one group on 12 channels and photoemission from seven groups on silicon. Between channels, a change in the insulator's conduction edge over the channel's valence edge was 0.68 eV off (root mean square), where 0.5 was allowed and predicting no change gives 0.70. A change of insulator was 0.69 eV off for electrons, against 0.64, and 0.87 for holes, against 0.92. Without silica, both were about twice as far off as predicting no change. Against internal photoemission, the conduction edges of insulators other than silica lay 0.5 eV too low on silicon, on average, and 0.5 eV too high on germanium. Barriers for holes were 0.7 eV too high on average, and Al₂O₃'s and HfO₂'s on silicon 0.9 to 2.3 eV too high. Nine of the alloy channels weren't compared, SiGe among them. The channel's gap, which the barrier for electrons subtracts, is unchecked, as are the density, the permittivity and the bonds.", "properties": {}}, "caveats": ["The potential feels no long-range field, and it sets where the ions near the interface end up, and so the interface's dipole. Melting eight pairs again in r²SCAN moved their mean barriers by up to 0.7 eV, and the standard errors leave that out.", "A stack has a gap if r²SCAN gives it over 0.3 eV at its one k-point. The others are averaged in, and the mean is unsound if they are the majority.", "By our own rule, a cell is partly crystallised if its cations' strongest Bragg peak is over half a perfect crystal's. Glassy ones have 0.15 to 0.4 of it, and some lie between.", "The hybrid's gaps of these glasses can miss those of real films by about 2 eV either way. Silica's is 9.9 eV against a measured 8.9 (Afanas'ev and Stesmans, 2000)."], "this_stack": {"electron_barrier_ev": 4.462, "hole_barrier_ev": 4.18, "r2scan_gap_at_one_k_point_ev": 2.236}, "mean_of_all_stacks": {"electron_barrier_ev": 4.426, "hole_barrier_ev": 4.216, "percent_with_a_gap": 100.0}, "partly_crystallised": false, "strongest_bragg_peak_of_the_cations": 0.105, "mean_atom_of_the_channel_faces": {"bonds_to_insulator_anions": 2.125, "bonds_to_insulator_cations": 0.062, "bonds_along_the_face": 0.0, "share_with_under_four_bonds": 0.0}, "largest_force_left_ev_angstrom": 0.265, "quench_ps": 13.8, "structure_from_learned_potential": {"lattice_angstrom": [[11.355, 0.0, 0.0], [0.0, 11.355, 0.0], [0.0, 0.0, 34.006]], "sites_fractional": [["Ga", 0.0141, 0.0001, 0.4132], ["In", 0.2182, 0.2177, 0.4175], ["Ga", 0.0265, 0.5222, 0.4156], ["In", 0.2732, 0.7695, 0.431], ["Ga", 0.5009, 0.0009, 0.4034], ["In", 0.7414, 0.2286, 0.4199], ["Ga", 0.4818, 0.5013, 0.4102], ["In", 0.7829, 0.7868, 0.4158], ["P", 0.1176, 0.3745, 0.376], ["P", 0.3804, 0.1357, 0.3722], ["P", 0.1263, 0.8633, 0.377], ["P", 0.3777, 0.6415, 0.3755], ["P", 0.6159, 0.3726, 0.3777], ["P", 0.8874, 0.1278, 0.3751], ["P", 0.6208, 0.8678, 0.372], ["P", 0.8922, 0.633, 0.3772], ["Ga", 0.9995, 0.2535, 0.3339], ["In", 0.2468, 0.9965, 0.3341], ["Ga", 0.0076, 0.7539, 0.3339], ["In", 0.2523, 0.5025, 0.3346], ["Ga", 0.5021, 0.2554, 0.333], ["In", 0.7546, 0.0048, 0.3326], ["Ga", 0.4985, 0.7467, 0.3322], ["In", 0.7516, 0.5015, 0.3359], ["P", 0.1144, 0.125, 0.2922], ["P", 0.3856, 0.375, 0.2922], ["P", 0.1144, 0.625, 0.2922], ["P", 0.3856, 0.875, 0.2922], ["P", 0.6144, 0.125, 0.2922], ["P", 0.8856, 0.375, 0.2922], ["P", 0.6144, 0.625, 0.2922], ["P", 0.8856, 0.875, 0.2922], ["Ga", 0.0, 0.0, 0.2504], ["In", 0.25, 0.25, 0.2504], ["Ga", 0.0, 0.5, 0.2504], ["In", 0.25, 0.75, 0.2504], ["Ga", 0.5, 0.0, 0.2504], ["In", 0.75, 0.25, 0.2504], ["Ga", 0.5, 0.5, 0.2504], ["In", 0.75, 0.75, 0.2504], ["P", 0.1144, 0.375, 0.2087], ["P", 0.3856, 0.125, 0.2087], ["P", 0.1144, 0.875, 0.2087], ["P", 0.3856, 0.625, 0.2087], ["P", 0.6144, 0.375, 0.2087], ["P", 0.8856, 0.125, 0.2087], ["P", 0.6144, 0.875, 0.2087], ["P", 0.8856, 0.625, 0.2087], ["Ga", 0.0, 0.25, 0.167], ["In", 0.25, 0.0, 0.167], ["Ga", 0.0, 0.75, 0.167], ["In", 0.25, 0.5, 0.167], ["Ga", 0.5, 0.25, 0.167], ["In", 0.75, 0.0, 0.167], ["Ga", 0.5, 0.75, 0.167], ["In", 0.75, 0.5, 0.167], ["P", 0.1144, 0.125, 0.1252], ["P", 0.3856, 0.375, 0.1252], ["P", 0.1144, 0.625, 0.1252], ["P", 0.3856, 0.875, 0.1252], ["P", 0.6144, 0.125, 0.1252], ["P", 0.8856, 0.375, 0.1252], ["P", 0.6144, 0.625, 0.1252], ["P", 0.8856, 0.875, 0.1252], ["Ga", 0.9983, 0.0003, 0.0839], ["In", 0.2561, 0.2462, 0.083], ["Ga", 0.0063, 0.493, 0.0834], ["In", 0.2539, 0.7443, 0.0839], ["Ga", 0.5065, 0.9952, 0.0868], ["In", 0.7568, 0.2471, 0.0811], ["Ga", 0.497, 0.5012, 0.0844], ["In", 0.7535, 0.7497, 0.0834], ["P", 0.1304, 0.3783, 0.0406], ["P", 0.3983, 0.1149, 0.0458], ["P", 0.1211, 0.8774, 0.044], ["P", 0.3826, 0.6169, 0.0413], ["P", 0.6105, 0.3795, 0.0419], ["P", 0.8968, 0.1193, 0.0383], ["P", 0.6161, 0.8785, 0.0439], ["P", 0.8937, 0.6216, 0.0424], ["Ga", 0.0443, 0.2318, 0.0013], ["In", 0.2765, 0.9789, 0.004], ["Ga", 0.0268, 0.7399, 0.0051], ["In", 0.262, 0.4923, 0.992], ["Ga", 0.5022, 0.2411, 0.0031], ["In", 0.7311, 0.0106, 0.0002], ["Ga", 0.4825, 0.765, 0.0053], ["In", 0.7312, 0.5267, 0.0047], ["O", 0.8758, 0.9086, 0.7838], ["O", 0.7791, 0.9741, 0.9456], ["O", 0.0571, 0.4568, 0.9451], ["O", 0.8218, 0.3009, 0.4676], ["B", 0.5581, 0.3294, 0.5062], ["O", 0.5839, 0.2569, 0.4747], ["O", 0.9314, 0.5957, 0.7047], ["O", 0.7789, 0.7365, 0.5349], ["O", 0.1061, 0.1934, 0.5125], ["B", 0.4281, 0.0229, 0.6732], ["O", 0.786, 0.261, 0.5967], ["O", 0.1073, 0.3324, 0.8513], ["O", 0.1705, 0.8912, 0.5451], ["B", 0.5182, 0.6729, 0.4755], ["O", 0.3098, 0.9698, 0.5914], ["B", 0.1889, 0.2786, 0.5117], ["B", 0.8241, 0.2519, 0.6343], ["O", 0.801, 0.5134, 0.7516], ["B", 0.0501, 0.6484, 0.8466], ["B", 0.569, 0.3968, 0.8737], ["B", 0.8449, 0.0581, 0.6538], ["B", 0.858, 0.7457, 0.8645], ["O", 0.3219, 0.9629, 0.5063], ["B", 0.3444, 0.4796, 0.6423], ["B", 0.0588, 0.577, 0.9473], ["B", 0.4868, 0.2186, 0.5667], ["B", 0.7003, 0.2069, 0.5758], ["B", 0.2732, 0.9989, 0.7289], ["O", 0.3271, 0.1392, 0.9292], ["B", 0.3906, 0.9936, 0.4764], ["B", 0.8542, 0.4141, 0.4642], ["B", 0.7288, 0.5381, 0.7824], ["B", 0.4307, 0.5064, 0.9184], ["O", 0.3985, 0.9367, 0.4407], ["O", 0.1223, 0.4529, 0.5952], ["O", 0.7742, 0.1716, 0.9232], ["B", 0.0774, 0.6611, 0.5455], ["B", 0.2724, 0.071, 0.9004], ["B", 0.4628, 0.7559, 0.8495], ["B", 0.7715, 0.8794, 0.6962], ["B", 0.6499, 0.3438, 0.8132], ["B", 0.8212, 0.1021, 0.524], ["O", 0.9457, 0.07, 0.6321], ["O", 0.4851, 0.2962, 0.5355], ["B", 0.1213, 0.3595, 0.5708], ["B", 0.2873, 0.1983, 0.962], ["B", 0.165, 0.5771, 0.4806], ["O", 0.6044, 0.6747, 0.9819], ["B", 0.5858, 0.9716, 0.7223], ["O", 0.0898, 0.6129, 0.5088], ["O", 0.0709, 0.5307, 0.8492], ["O", 0.9894, 0.9443, 0.7249], ["O", 0.954, 0.2843, 0.9613], ["O", 0.1857, 0.156, 0.9808], ["O", 0.2519, 0.0839, 0.7563], ["O", 0.5637, 0.3271, 0.8409], ["B", 0.5347, 0.5109, 0.6117], ["O", 0.6279, 0.1631, 0.9763], ["B", 0.6714, 0.6973, 0.8293], ["B", 0.9541, 0.387, 0.9409], ["B", 0.1841, 0.423, 0.691], ["B", 0.2251, 0.8888, 0.5089], ["O", 0.7235, 0.6497, 0.7966], ["B", 0.0322, 0.8906, 0.6911], ["O", 0.9182, 0.2688, 0.7813], ["O", 0.7395, 0.7499, 0.8571], ["B", 0.9833, 0.26, 0.7471], ["O", 0.1069, 0.0127, 0.5959], ["B", 0.3037, 0.4133, 0.4683], ["B", 0.0397, 0.0851, 0.8928], ["O", 0.3277, 0.5028, 0.9374], ["O", 0.235, 0.8866, 0.7364], ["O", 0.6819, 0.3433, 0.9486], ["O", 0.5866, 0.2097, 0.5888], ["O", 0.7209, 0.1507, 0.5407], ["O", 0.8948, 0.9182, 0.4401], ["O", 0.2918, 0.4244, 0.6724], ["B", 0.0212, 0.1963, 0.5419], ["B", 0.2522, 0.7414, 0.8332], ["B", 0.0494, 0.0087, 0.6304], ["O", 0.0196, 0.149, 0.8596], ["B", 0.7356, 0.4306, 0.9214], ["O", 0.4128, 0.7058, 0.4668], ["B", 0.1902, 0.8454, 0.7715], ["O", 0.9659, 0.4495, 0.4584], ["B", 0.9788, 0.3354, 0.678], ["B", 0.833, 0.0637, 0.9271], ["O", 0.5328, 0.979, 0.6867], ["B", 0.1983, 0.9563, 0.5772], ["B", 0.6533, 0.5022, 0.4747], ["O", 0.5077, 0.6034, 0.9239], ["B", 0.1177, 0.4363, 0.8314], ["O", 0.0136, 0.7732, 0.6847], ["O", 0.3513, 0.707, 0.8524], ["O", 0.0328, 0.2779, 0.5716], ["O", 0.1421, 0.7254, 0.8482], ["O", 0.2098, 0.3499, 0.5429], ["B", 0.7863, 0.9906, 0.7829], ["O", 0.384, 0.8592, 0.9786], ["O", 0.926, 0.8636, 0.5083], ["B", 0.1677, 0.1568, 0.7703], ["O", 0.8084, 0.7651, 0.7005], ["O", 0.465, 0.4195, 0.893], ["B", 0.8955, 0.7738, 0.5322], ["O", 0.9762, 0.7169, 0.5551], ["O", 0.1717, 0.441, 0.795], ["O", 0.4798, 0.8685, 0.8623], ["O", 0.6052, 0.0966, 0.4341], ["O", 0.8923, 0.8057, 0.8977], ["O", 0.3279, 0.0255, 0.6947], ["O", 0.0727, 0.8494, 0.7807], ["O", 0.3838, 0.4062, 0.4397], ["B", 0.5707, 0.0072, 0.7943], ["O", 0.1847, 0.8228, 0.4797], ["O", 0.1465, 0.6057, 0.4411], ["O", 0.4548, 0.0956, 0.4836], ["O", 0.9969, 0.6456, 0.9225], ["O", 0.0923, 0.3702, 0.6725], ["O", 0.2624, 0.5079, 0.4884], ["O", 0.8143, 0.9477, 0.6665], ["B", 0.3748, 0.0655, 0.6018], ["O", 0.7154, 0.2487, 0.8019], ["O", 0.2681, 0.7967, 0.7972], ["O", 0.7815, 0.1589, 0.6579], ["O", 0.0912, 0.9518, 0.6629], ["O", 0.3876, 0.1571, 0.5752], ["O", 0.6037, 0.44, 0.5044], ["O", 0.1808, 0.4723, 0.7273], ["O", 0.9288, 0.1229, 0.5398], ["B", 0.118, 0.4784, 0.7613], ["O", 0.956, 0.8107, 0.9641], ["O", 0.7383, 0.8318, 0.4744], ["O", 0.8616, 0.429, 0.9206], ["O", 0.6791, 0.4337, 0.8847], ["B", 0.911, 0.5424, 0.7401], ["O", 0.1221, 0.0857, 0.4383], ["O", 0.1535, 0.0522, 0.9026], ["O", 0.1632, 0.6479, 0.5738], ["O", 0.8027, 0.03, 0.4927], ["O", 0.3407, 0.0242, 0.8717], ["O", 0.9485, 0.0508, 0.9156], ["O", 0.3592, 0.2837, 0.9784], ["O", 0.5748, 0.5766, 0.4527], ["O", 0.9337, 0.3067, 0.7141], ["B", 0.4366, 0.9774, 0.8526], ["B", 0.9499, 0.7579, 0.9286], ["O", 0.2509, 0.3009, 0.4766], ["O", 0.593, 0.711, 0.5046], ["O", 0.8131, 0.0986, 0.7671], ["O", 0.4644, 0.4595, 0.6374], ["O", 0.7661, 0.5045, 0.4633], ["B", 0.9157, 0.7118, 0.6958], ["O", 0.4873, 0.0359, 0.822], ["O", 0.0927, 0.2118, 0.7443], ["B", 0.8128, 0.2088, 0.7836], ["O", 0.6938, 0.9186, 0.7241], ["B", 0.7023, 0.7594, 0.5055], ["O", 0.6031, 0.5576, 0.5891], ["B", 0.0953, 0.2195, 0.8388], ["B", 0.6966, 0.2248, 0.9479], ["B", 0.1928, 0.5519, 0.5948], ["O", 0.9355, 0.6834, 0.8423], ["B", 0.6022, 0.6117, 0.9471], ["O", 0.4314, 0.0708, 0.6366], ["B", 0.8497, 0.9192, 0.4811], ["O", 0.1215, 0.6252, 0.9787], ["O", 0.0039, 0.5159, 0.7644], ["B", 0.5463, 0.1462, 0.4654], ["O", 0.5332, 0.0128, 0.7557], ["O", 0.6578, 0.4535, 0.7977], ["B", 0.9784, 0.9022, 0.7628], ["O", 0.5514, 0.6904, 0.8338], ["O", 0.6834, 0.9725, 0.8035], ["O", 0.9064, 0.3304, 0.6463], ["O", 0.1614, 0.1724, 0.8095], ["O", 0.2926, 0.5569, 0.6171], ["O", 0.707, 0.548, 0.9439]]}, "structure_after_r2scan": {"lattice_angstrom": [[11.355, 0.0, 0.0], [0.0, 11.355, 0.0], [0.0, 0.0, 34.006]], "sites_fractional": [["Ga", 0.0169, 0.0001, 0.4121], ["In", 0.2154, 0.2241, 0.4183], ["Ga", 0.0175, 0.5193, 0.4155], ["In", 0.2753, 0.7673, 0.4296], ["Ga", 0.4928, 0.0034, 0.4043], ["In", 0.738, 0.2138, 0.4245], ["Ga", 0.4807, 0.4964, 0.411], ["In", 0.7809, 0.7839, 0.414], ["P", 0.1136, 0.3756, 0.3753], ["P", 0.3762, 0.1396, 0.3719], ["P", 0.1271, 0.8606, 0.3767], ["P", 0.3788, 0.6372, 0.3753], ["P", 0.6156, 0.3651, 0.3797], ["P", 0.8856, 0.1276, 0.3763], ["P", 0.6157, 0.8698, 0.3733], ["P", 0.8875, 0.6301, 0.3758], ["Ga", 0.9978, 0.2528, 0.3339], ["In", 0.2465, 0.9966, 0.3341], ["Ga", 0.0061, 0.7521, 0.3337], ["In", 0.2511, 0.5013, 0.3344], ["Ga", 0.5019, 0.2547, 0.3331], ["In", 0.7529, 0.0036, 0.3332], ["Ga", 0.4979, 0.7463, 0.3322], ["In", 0.7466, 0.4963, 0.3362], ["P", 0.1144, 0.125, 0.2922], ["P", 0.3856, 0.375, 0.2922], ["P", 0.1144, 0.625, 0.2922], ["P", 0.3856, 0.875, 0.2922], ["P", 0.6144, 0.125, 0.2922], ["P", 0.8856, 0.375, 0.2922], ["P", 0.6144, 0.625, 0.2922], ["P", 0.8856, 0.875, 0.2922], ["Ga", 0.0, 0.0, 0.2504], ["In", 0.25, 0.25, 0.2504], ["Ga", 0.0, 0.5, 0.2504], ["In", 0.25, 0.75, 0.2504], ["Ga", 0.5, 0.0, 0.2504], ["In", 0.75, 0.25, 0.2504], ["Ga", 0.5, 0.5, 0.2504], ["In", 0.75, 0.75, 0.2504], ["P", 0.1144, 0.375, 0.2087], ["P", 0.3856, 0.125, 0.2087], ["P", 0.1144, 0.875, 0.2087], ["P", 0.3856, 0.625, 0.2087], ["P", 0.6144, 0.375, 0.2087], ["P", 0.8856, 0.125, 0.2087], ["P", 0.6144, 0.875, 0.2087], ["P", 0.8856, 0.625, 0.2087], ["Ga", 0.0, 0.25, 0.167], ["In", 0.25, 0.0, 0.167], ["Ga", 0.0, 0.75, 0.167], ["In", 0.25, 0.5, 0.167], ["Ga", 0.5, 0.25, 0.167], ["In", 0.75, 0.0, 0.167], ["Ga", 0.5, 0.75, 0.167], ["In", 0.75, 0.5, 0.167], ["P", 0.1144, 0.125, 0.1252], ["P", 0.3856, 0.375, 0.1252], ["P", 0.1144, 0.625, 0.1252], ["P", 0.3856, 0.875, 0.1252], ["P", 0.6144, 0.125, 0.1252], ["P", 0.8856, 0.375, 0.1252], ["P", 0.6144, 0.625, 0.1252], ["P", 0.8856, 0.875, 0.1252], ["Ga", 0.9975, 0.0002, 0.084], ["In", 0.2528, 0.2488, 0.083], ["Ga", 0.0039, 0.4943, 0.0835], ["In", 0.2524, 0.7452, 0.0836], ["Ga", 0.5049, 0.9963, 0.0868], ["In", 0.7543, 0.2488, 0.081], ["Ga", 0.4966, 0.5011, 0.0839], ["In", 0.7519, 0.7498, 0.0838], ["P", 0.1251, 0.3794, 0.0405], ["P", 0.3942, 0.1156, 0.0462], ["P", 0.1176, 0.877, 0.0431], ["P", 0.3792, 0.6159, 0.0406], ["P", 0.6091, 0.3802, 0.0408], ["P", 0.8929, 0.1181, 0.0389], ["P", 0.6128, 0.8773, 0.0443], ["P", 0.8902, 0.6219, 0.0422], ["Ga", 0.036, 0.2324, 0.0019], ["In", 0.2733, 0.98, 0.0039], ["Ga", 0.02, 0.741, 0.0041], ["In", 0.2514, 0.4968, 0.9915], ["Ga", 0.4974, 0.2408, 0.003], ["In", 0.7288, 0.0089, 0.0007], ["Ga", 0.4783, 0.7663, 0.0054], ["In", 0.7261, 0.5334, 0.0036], ["O", 0.8202, 0.8742, 0.7765], ["O", 0.7634, 0.9712, 0.9453], ["O", 0.0371, 0.4524, 0.9466], ["O", 0.8041, 0.2984, 0.4719], ["B", 0.5336, 0.3423, 0.5067], ["O", 0.5554, 0.269, 0.4752], ["O", 0.886, 0.5925, 0.6976], ["O", 0.7748, 0.758, 0.5374], ["O", 0.065, 0.2211, 0.5061], ["B", 0.3619, 0.0602, 0.676], ["O", 0.735, 0.2418, 0.5881], ["O", 0.0438, 0.3833, 0.8458], ["O", 0.1746, 0.8747, 0.5468], ["B", 0.528, 0.676, 0.4729], ["O", 0.2732, 0.0042, 0.5908], ["B", 0.1462, 0.3083, 0.5072], ["B", 0.7689, 0.2247, 0.626], ["O", 0.7484, 0.5701, 0.7492], ["B", 0.0138, 0.6765, 0.8448], ["B", 0.5538, 0.4036, 0.8705], ["B", 0.7809, 0.0221, 0.6395], ["B", 0.8115, 0.7287, 0.8692], ["O", 0.2949, 0.9761, 0.5032], ["B", 0.3023, 0.448, 0.6442], ["B", 0.0393, 0.5725, 0.9478], ["B", 0.4443, 0.228, 0.5624], ["B", 0.659, 0.1796, 0.5653], ["B", 0.2276, 0.0284, 0.7373], ["O", 0.3104, 0.1436, 0.9278], ["B", 0.3581, 0.0086, 0.472], ["B", 0.8459, 0.4084, 0.4661], ["B", 0.6918, 0.5281, 0.7819], ["B", 0.4102, 0.4988, 0.919], ["O", 0.3793, 0.943, 0.4389], ["O", 0.0889, 0.4491, 0.5987], ["O", 0.7592, 0.1676, 0.9219], ["B", 0.0642, 0.6642, 0.5469], ["B", 0.2502, 0.082, 0.8987], ["B", 0.4139, 0.7638, 0.8556], ["B", 0.7017, 0.8574, 0.686], ["B", 0.6279, 0.3283, 0.8082], ["B", 0.8032, 0.1, 0.5164], ["O", 0.8775, 0.0219, 0.615], ["O", 0.4536, 0.3173, 0.5351], ["B", 0.0849, 0.3659, 0.5706], ["B", 0.2778, 0.1997, 0.962], ["B", 0.1499, 0.5963, 0.4812], ["O", 0.5995, 0.6768, 0.9813], ["B", 0.5259, 0.9716, 0.7144], ["O", 0.0683, 0.6179, 0.5095], ["O", 0.071, 0.5811, 0.83], ["O", 0.9385, 0.9223, 0.7205], ["O", 0.9383, 0.2777, 0.9626], ["O", 0.177, 0.1571, 0.9815], ["O", 0.2089, 0.1052, 0.7679], ["O", 0.5405, 0.3538, 0.8341], ["B", 0.5133, 0.4631, 0.6275], ["O", 0.6189, 0.1561, 0.9768], ["B", 0.6131, 0.6712, 0.8387], ["B", 0.9352, 0.3807, 0.9422], ["B", 0.1226, 0.3808, 0.6827], ["B", 0.2253, 0.8777, 0.5102], ["O", 0.6478, 0.6053, 0.8078], ["B", 0.9715, 0.884, 0.6838], ["O", 0.8579, 0.242, 0.7793], ["O", 0.692, 0.7237, 0.8633], ["B", 0.9262, 0.2378, 0.7462], ["O", 0.0652, 0.9908, 0.5901], ["B", 0.2859, 0.4347, 0.4682], ["B", 0.0189, 0.1058, 0.8958], ["O", 0.3034, 0.4846, 0.9351], ["O", 0.1901, 0.9146, 0.742], ["O", 0.6571, 0.3343, 0.9461], ["O", 0.5424, 0.1716, 0.5754], ["O", 0.6921, 0.1245, 0.5312], ["O", 0.9034, 0.9057, 0.4378], ["O", 0.2307, 0.3778, 0.6649], ["B", 0.9899, 0.2076, 0.538], ["B", 0.1991, 0.7746, 0.8404], ["B", 0.9915, 0.9877, 0.6211], ["O", 0.998, 0.2086, 0.8763], ["B", 0.7149, 0.4221, 0.9209], ["O", 0.432, 0.7228, 0.4607], ["B", 0.143, 0.8623, 0.7749], ["O", 0.9575, 0.4318, 0.4553], ["B", 0.9198, 0.2896, 0.6747], ["B", 0.8162, 0.0591, 0.9256], ["O", 0.4654, 0.9993, 0.6811], ["B", 0.1728, 0.9565, 0.5761], ["B", 0.6516, 0.5023, 0.4777], ["O", 0.4787, 0.5963, 0.931], ["B", 0.0746, 0.467, 0.8193], ["O", 0.9456, 0.7724, 0.6719], ["O", 0.296, 0.7347, 0.8596], ["O", 0.0067, 0.2749, 0.5711], ["O", 0.087, 0.7667, 0.856], ["O", 0.1619, 0.3776, 0.5392], ["B", 0.7333, 0.9579, 0.7781], ["O", 0.3773, 0.8577, 0.9786], ["O", 0.9251, 0.8751, 0.508], ["B", 0.117, 0.1749, 0.7778], ["O", 0.7453, 0.7469, 0.6927], ["O", 0.4521, 0.4232, 0.8912], ["B", 0.8927, 0.7905, 0.5338], ["O", 0.9708, 0.732, 0.5572], ["O", 0.1174, 0.4398, 0.7825], ["O", 0.4493, 0.8769, 0.8612], ["O", 0.5861, 0.1018, 0.438], ["O", 0.8443, 0.7867, 0.9027], ["O", 0.275, 0.0659, 0.703], ["O", 0.0242, 0.8416, 0.7786], ["O", 0.3715, 0.4162, 0.4416], ["B", 0.5234, 0.9947, 0.788], ["O", 0.2041, 0.793, 0.484], ["O", 0.126, 0.6144, 0.4413], ["O", 0.4077, 0.1214, 0.4754], ["O", 0.97, 0.6385, 0.9243], ["O", 0.0366, 0.3098, 0.6686], ["O", 0.2552, 0.5344, 0.4875], ["O", 0.7446, 0.9183, 0.6549], ["B", 0.32, 0.1071, 0.604], ["O", 0.6608, 0.2122, 0.8027], ["O", 0.2179, 0.8268, 0.804], ["O", 0.7258, 0.1259, 0.6459], ["O", 0.0274, 0.9583, 0.6585], ["O", 0.3374, 0.1983, 0.5772], ["O", 0.5968, 0.4438, 0.5071], ["O", 0.11, 0.4546, 0.7139], ["O", 0.8996, 0.1323, 0.537], ["B", 0.0545, 0.4605, 0.7492], ["O", 0.9371, 0.8081, 0.9649], ["O", 0.7425, 0.8311, 0.4731], ["O", 0.8413, 0.4214, 0.9224], ["O", 0.6661, 0.4259, 0.8826], ["B", 0.8541, 0.546, 0.7332], ["O", 0.1293, 0.0815, 0.4371], ["O", 0.1316, 0.0646, 0.9007], ["O", 0.1474, 0.6374, 0.5749], ["O", 0.8077, 0.0365, 0.4823], ["O", 0.3137, 0.0361, 0.869], ["O", 0.9287, 0.0426, 0.9113], ["O", 0.3535, 0.2802, 0.9786], ["O", 0.5764, 0.5715, 0.4527], ["O", 0.8737, 0.2615, 0.7108], ["B", 0.4036, 0.9828, 0.8495], ["B", 0.9195, 0.7492, 0.9308], ["O", 0.2164, 0.3301, 0.4742], ["O", 0.6013, 0.7064, 0.5036], ["O", 0.7623, 0.068, 0.7647], ["O", 0.4223, 0.4271, 0.6479], ["O", 0.7666, 0.5053, 0.4687], ["B", 0.8558, 0.7039, 0.6863], ["O", 0.4465, 0.0326, 0.816], ["O", 0.043, 0.2113, 0.7479], ["B", 0.7572, 0.1765, 0.7822], ["O", 0.6221, 0.8995, 0.7126], ["B", 0.7047, 0.7657, 0.5054], ["O", 0.602, 0.4895, 0.6095], ["B", 0.0469, 0.2635, 0.8448], ["B", 0.6805, 0.2177, 0.9469], ["B", 0.1676, 0.5425, 0.5973], ["O", 0.893, 0.6801, 0.8445], ["B", 0.5836, 0.606, 0.9485], ["O", 0.3505, 0.1226, 0.6418], ["B", 0.8528, 0.9196, 0.4772], ["O", 0.11, 0.6241, 0.9768], ["O", 0.9367, 0.4841, 0.7543], ["B", 0.5144, 0.1617, 0.464], ["O", 0.4874, 0.0138, 0.7498], ["O", 0.6799, 0.4089, 0.7843], ["B", 0.9275, 0.8802, 0.758], ["O", 0.4935, 0.6792, 0.8455], ["O", 0.6276, 0.9377, 0.7962], ["O", 0.8473, 0.2982, 0.6429], ["O", 0.1001, 0.1984, 0.8164], ["O", 0.2678, 0.5373, 0.6198], ["O", 0.6845, 0.5389, 0.9429]]}, "definitions": "The barrier for holes is the channel's valence edge less the insulator's, and that for electrons is the insulator's conduction edge less the channel's. By our own rule, the glass's valence edge passes over one filled level for every 20 anions, which in oxides usually puts it 0.2 to 0.7 eV under the highest, and with nitrogen can put it further. Its conduction edge passes over up to as many empty levels that are spread over fewer than ten atoms.", "run_times": ["r²SCAN and HSE06 on the channel's crystal in our DFT code (8 atoms): 85 s on 16 vCPUs (Intel Xeon).", "melt, quench and vibrations of the glass with PET-MAD, 6 runs (130 atoms): 1,594 to 1,760 s each on 4 vCPUs (Intel Xeon).", "r²SCAN relaxation of the glass in our DFT code, 6 runs (130 atoms): 505 to 1,236 s each on 16 vCPUs (AMD EPYC, Intel Xeon).", "levels of the glass in our DFT code, once with HSE06 and twice with dielectric-dependent PBE0, 6 runs (130 atoms): 222 to 370 s each on 16 vCPUs (AMD EPYC, Intel Xeon).", "melt and quench of the insulator on the channel with PET-MAD, 10 runs (265 atoms): 843 to 1,855 s each on 16 vCPUs (AMD EPYC, Intel Xeon).", "r²SCAN relaxation of the stack in our DFT code, 10 runs (265 atoms): 224 to 879 s each on 16 vCPUs (AMD EPYC, Intel Xeon)."]}